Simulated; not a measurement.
{"formula": "Ca2GaTcO6", "space_group": "P2_1/c", "property": "band gap", "method": {"name": "HSE06, without phonons or spin–orbit coupling", "program": "dft", "known_error": "In our one test on a magnet of a 4d or 5d metal HSE06's gap was about 2 eV wider than the measured one, and in 44 magnetic insulators of 3d metals it missed by 0.7 eV on average."}, "notes": ["The least direct gap is taken within one spin.", "HSE06's band edges were sought on its k-mesh, at points where the ground state's bands lie at or near their edges, and where its own levels pointed to a narrower gap. So a place that symmetry doesn't fix is usually taken from those bands, and is only rough.", "Coordinates of k are in the reciprocal axes of the conventional cell.", "The remaining notes are on the crystal's structure and ground state.", "Without a U, r²SCAN can turn an insulating oxide or halide with moments into a metal.", "r²SCAN can give a metal moments that are too large, or that the real one lacks, and can choose the wrong order."], "caution": "Some of these results are doubtful; see the notes after them.", "values": {"band_gap_eV": 1.12, "gap_type": "indirect", "valence_top_at": "near k = (0.5, 0.33, 0)", "conduction_bottom_at": "Γ", "least_direct_gap_eV": 1.39, "least_direct_gap_at": "zone-boundary point k = (0.5, 0, 0)"}, "structure": {"cell": {"a": 5.361, "b": 5.474, "c": 9.282, "beta": 124.84}, "sites": [["Ca", "4e", 0.2364, 0.0482, 0.7482], ["Ga", "2a", 0, 0, 0], ["Tc", "2d", 0.5, 0, 0.5], ["O", "4e", 0.1583, 0.208, 0.4546], ["O", "4e", 0.2577, 0.7094, 0.4577], ["O", "4e", 0.334, 0.0216, 0.2514]], "relaxed_in": "r²SCAN", "starting_structure": "a calculated one from the Alexandria database"}, "ground_state": {"method": "r²SCAN", "program": "dft", "energy_above_hull_meV_per_atom": 18, "band_gap_eV": 0.0, "magnetic_order": "ferromagnetic"}, "notes_on_the_results": {"notes": ["Both edges belong to the majority spin.", "HSE06 can hold up moments and open a false gap in a compound of a 4d or 5d metal that is really a metal, as many ruthenates and molybdates are.", "The structure was relaxed as a metal's, since r²SCAN leaves it no gap."]}, "run_times": {"this_property": ["HSE06 single point with band energies (20 atoms, 64 k-points, bands at 6 k-points, spin-polarised): 2.1 min on 16 vCPUs (Intel Xeon)."]}}